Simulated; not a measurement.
{"formula": "Sc2IrAuC", "space_group": "P4/mmm", "property": "Mössbauer parameters", "of": {"nucleus": "193Ir"}, "method": {"name": "r²SCAN", "program": "dft", "known_error": "These runs use's own PAW data, which differ from the ground state's."}, "notes": ["Spin–orbit coupling is left out, which can move the gradients at and beside Ir and Au. In our tests it moved some heavy elements' by next to nothing, and Bi's in Bi₂Se₃ by over half."], "values": {"sites": {"Ir": {"isomer_shift_mm_per_s": 1.17, "quadrupole_splitting_mm_per_s": -9.8, "Vzz_1e21_V_per_m2": -63.5, "asymmetry": 0, "Vzz_axis": "along c (towards a neighbouring C)"}}}, "structure": {"cell": {"a": 4.611, "c": 3.827}, "sites": [["Sc", "2e", 0, 0.5, 0.5], ["Ir", "1a", 0, 0, 0], ["Au", "1c", 0.5, 0.5, 0], ["C", "1b", 0, 0, 0.5]], "relaxed_in": "r²SCAN", "starting_structure": "a calculated one from the Alexandria database"}, "ground_state": {"method": "r²SCAN", "program": "dft", "energy_above_hull_meV_per_atom": 82, "magnetic_order": "none"}, "notes_on_the_results": {"notes": ["The parameters are for atoms at rest. Velocities are for the γ ray of 73 keV. The splitting has the sign of eQVzz, for the ground level's tabulated quadrupole moment Q of +751 mb (Stone, IAEA, INDC(NDS)-0833, 2021).", "By Löwdin's projections in the DFT code, Ir's d orbitals hold 7.82 electrons, and dxy + dx²−y² − (dxz + dyz)/2 − dz² is +0.61, with z along the axis of Vzz. These counts move charge from anions to cations, so they compare only between sites with like neighbours, and to about 0.03 electron. A positive imbalance makes Vzz more positive, but uneven p orbitals, which aren't counted, often outweigh it.", "The isomer shift is against Ir metal, from the density at the nucleus by a straight line that is fitted to the measured shifts of 7 sites. So few sites make the known error itself unsure, and five of them are complex ions, which we calculated in salts of our own choice."]}, "run_times": {"this_property": ["r²SCAN single point with electric field gradients (5 atoms, 4,732 k-points): 26 s on 4 vCPUs (Intel Xeon).", "r²SCAN single point with electric field gradients on a coarser k-mesh as a check (5 atoms, 2,156 k-points): 26 s on 4 vCPUs (Intel Xeon).", "r²SCAN single point (5 atoms, 1,134 k-points): 15 s on 4 vCPUs (Intel Xeon).", "Together these used 4.5 vCPU-minutes."]}}